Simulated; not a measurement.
{"formula": "BaBi", "space_group": "C2/m", "property": "optical response and colour of a metal", "method": {"name": "r²SCAN+rVV10", "program": "dft", "known_error": "In our tests on 21 metals, its reflectance near 633 nm missed the measured one by 4 percentage points in the median, but by 19 to 28 in copper, TiN and AuAl₂, and in an earlier test by 38 in VN."}, "notes": ["The spectrum is that of independent particles, without local fields or spin–orbit coupling. The free electrons' damping isn't calculated, but taken as 0.1 eV. The transitions between bands are smeared by 0.1 eV, and their lifetimes, which would smooth peaks and dips, are left out.", "A reflectance is a flat surface's at normal incidence, and the colour is that of its mirror reflection in daylight. They and ε are means over polarisations. The film is free-standing and has that mean ε, and the sunlight is AM1.5G. The sphere is far smaller than the wavelength, and a value for a range is a mean over photon energy."], "caution": "Some of these results are doubtful; see the notes after them.", "values": {"unscreened_plasma_energy_of_free_electrons_eV": null, "polarisation_of_plasmon_and_onset": "none, as they are those of the mean ε", "lowest_plasmon_eV": null, "interband_onset_eV": null, "reflectance_percent": {"450 nm": 42, "550 nm": 38, "633 nm": 37, "650 nm": 36}, "permittivity_at_633_nm": {"ε1": 12, "ε2": 9.2}, "interband_ε2": {"0.5 eV": 2.2, "0.75 eV": 4.3, "1 eV": 5.7, "1.25 eV": 5.2, "1.5 eV": 7.0, "2 eV": 9.8, "3 eV": 14, "5 eV": 5.9}, "colour_CIELAB": {"L*": 68, "a*": 1, "b*": -3, "C*": 4}, "sunlight_absorbed_by_an_opaque_piece_percent": 64, "daylight_through_a_10_nm_film_percent": 38, "width_of_hyperbolic_range_eV": 0.02, "absorption_of_a_small_sphere_in_water_um2_per_um3": {"400 to 700 nm": 10, "700 to 1350 nm": 3.2}, "mean_interband_ε2_from_800_to_2500_nm": 5.0}, "structure": {"cell": {"a": 12.859, "b": 4.904, "c": 5.376, "beta": 101.19}, "sites": [["Ba", "4i", 0.1233, 0, 0.2444], ["Bi", "4i", 0.402, 0, 0.288]], "relaxed_in": "r²SCAN+rVV10", "starting_structure": "a calculated one from the Alexandria database"}, "ground_state": {"method": "r²SCAN+rVV10", "program": "dft", "energy_above_hull_meV_per_atom": 59, "magnetic_order": "none"}, "notes_on_the_results": {"notes": ["In this method it is a semimetal, whose few free carriers depend on how the Fermi level is smeared. Their plasma energy comes out about 1.2 eV (1.5 along b, 1.3 at 45° from c and 0.8 at 34° from a), which is too rough to count as a value, and the plasmon gets none either.", "Up to 8 eV, the mean ε₂ of the transitions between bands has a local peak of 15 at 2.8 eV. It is already over 1 at 0.3 eV, the lowest energy that is looked at, so no onset is given.", "At 633 nm, by axis, ε is 11 + 6.4i along b, 12 + 6.4i at 25° from c and 14 + 15i at 14° from a. Depending on the polarisation, the reflectance runs from 33 to 44%, a contrast of 11 points.", "The absorption of a small sphere of it in water has no strong, clear peak between 0.5 and 5 eV, but rises to 82 μm² per μm³ by 5 eV. The sphere's plasmon needs ε₁ near −3.5 and a small ε₂.", "From 3.07 eV to 4.57 eV, ε₁ is negative for one polarisation and positive for another, and that is the widest of several such stretches. But to count as hyperbolic it has to be larger in size than ε₂ in both, and no such range is 0.05 eV wide. Within that stretch it comes nearest at 4.00 eV, where ε is −3.4 + 9.0i at 41° from a and 2.8 + 7.3i at 30° from c.", "The remaining notes are on the crystal's structure and ground state.", "Another structure of this formula, one from Alexandria in space group P6_3/mmc, lies 29 meV per atom below the crystal.", "Spin–orbit coupling takes the ground state's density of states at the Fermi level from 0.18 to 0.22 per eV per atom."]}, "run_times": {"this_property": ["r²SCAN+rVV10 single point with independent-particle optics (4 atoms, 384 k-points, 80 bands, k·p interpolation between the k-points): 74 s on 4 vCPUs (Intel Xeon)."]}}